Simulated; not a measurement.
{"formula": "La2Au4SnSb", "space_group": "P-3m1", "property": "plasma frequency and Fermi velocity", "method": {"name": "r²SCAN", "program": "The DFT code and BoltzTraP2 26.3.1", "known_error": "In our tests on 28 metals, its plasma frequencies missed the measured ones by 13% in the median and were mostly too high, most of all in the magnets Fe and FeSn, at 1.7 and 2.6 times the measured."}, "notes": ["BoltzTraP2 interpolated the bands from 2430 irreducible k-points. The sums over the Fermi surface are at 300 K, without spin–orbit coupling. The plasma frequency is Drude's, unscreened. All electrons are taken to have one mean free path λ, which isn't calculated. Correlations that make electrons heavier are left out."], "structure": {"cell": {"a": 4.804, "c": 9.691}, "sites": [["La", "2d", "1/3", "2/3", 0.2532], ["Au", "2d", "1/3", "2/3", 0.6075], ["Au", "2d", "1/3", "2/3", 0.9068], ["Sn", "1a", 0, 0, 0], ["Sb", "1b", 0, 0, 0.5]], "relaxed_in": "r²SCAN", "starting_structure": "a calculated one from the Open Quantum Materials Database"}, "values": {"plasma_frequency_eV": 3.54, "rms_fermi_velocity_1e5_m_per_s": 5.57, "resistivity_times_mean_free_path_1e-16_ohm_m2": 23.1, "lowest_plasma_frequency_eV": 2.86, "highest_plasma_frequency_eV": 3.84, "resistivity_times_mean_free_path_along_best_axis_1e-16_ohm_m2": 19.7, "resistivity_times_mean_free_path_along_worst_axis_1e-16_ohm_m2": 35.5}, "ground_state": {"method": "r²SCAN", "program": "dft", "energy_above_hull_meV_per_atom": 21, "magnetic_order": "none"}, "notes_on_the_results": {"notes": ["The plasma frequency is 3.84 eV in the ab plane and 2.86 along c, with a root mean square of 3.54. On their own k-mesh, these sums have 0.38 states per eV and atom at the Fermi level.", "The resistivity times λ is 19.7 × 10⁻¹⁶ Ω m² in the ab plane and 35.5 along c, with a harmonic mean of 23.1."]}, "run_times": {"this_property": ["r²SCAN single point with band energies (8 atoms, 243 k-points, bands at 54 k-points): 16 s on 4 vCPUs (AMD EPYC).", "r²SCAN single point with band energies, 9 runs (8 atoms, 243 k-points): from 11 s (bands at 136 k-points) to 30 s (bands at 1,215 k-points) on 16 vCPUs (AMD EPYC), summing to 2.9 min.", "BoltzTraP2, band interpolation and Boltzmann transport, 5 runs (8 atoms, 6 bands): from 5 s (54 irreducible k-points) to 37 s (2,430 irreducible k-points) on 4 vCPUs, summing to 70 s.", "Together these used 52 vCPU-minutes."]}}